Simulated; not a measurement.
{"formula": "LaIrO4", "space_group": "P2_1/c", "property": "relaxed structure and formation energy", "method": {"name": "r²SCAN", "program": "Our DFT code, and our DFT code for spin–orbit coupling, in r²SCAN's locally collinear form", "known_error": "On oxides and halides in our tests, it missed measured formation enthalpies by 0.07 eV per atom and volumes by 1% on average. Its competing phases and elements may have used one too. Put on one zero, their energies agreed within 0.13 meV per atom in nine of ten, but about one magnetic run in fifty ended in another state."}, "notes": ["A learned potential took the relaxation's first steps, and DFT finished it. No distortion of lower symmetry was looked for, except any that an order of spins or orbitals brings, so the crystal may be unstable against one.", "The values with spin–orbit coupling rest on a further run, with no atom moved and the spins started along c. All the others leave it out. In our tests on six compounds, our DFT code and VASP differed by 0.01 eV per atom on average in the coupling's effect on the formation energy.", "The hull is built from a list of measured and predicted phases of these elements, in the same method. Most of those were relaxed by a learned potential and then loosely by DFT, which in a few left the potential's cell as it was.", "In our tests the cohesive energies of 22 transition metals missed by 0.4 eV per atom on average, and a compound carries its elements' errors in proportion.", "The states at the Fermi level are averaged over about 0.1 eV.", "A label such as O1 counts that element's sites, in the structure's order.", "The formation energy is relative to double hcp La, fcc Ir and O₂ molecules.", "Our list of phases has no other structure of this formula, so none was compared.", "Without a U, r²SCAN can turn an insulating oxide or halide with moments into a metal.", "The magnetic orders were compared without spin–orbit coupling, which is strong on Ir, and can change which is lowest.", "r²SCAN can give a metal moments that are too large, or that the real one lacks, and can choose the wrong order."], "caution": "Some of these results are doubtful; see the notes after them.", "structure": {"cell": {"a": 7.6, "b": 5.599, "c": 7.652, "beta": 101.92}, "sites": [["La", "4e", 0.1662, 0.226, 0.4069], ["Ir", "4e", 0.335, 0.7299, 0.2046], ["O", "4e", 0.117, 0.5264, 0.1749], ["O", "4e", 0.1762, 0.5054, 0.6347], ["O", "4e", 0.3331, 0.6555, 0.9524], ["O", "4e", 0.4511, 0.0751, 0.7875]], "relaxed_in": "r²SCAN", "before_relaxation": {"source": "a calculated one from the Alexandria database", "space_group": "P2_1/c", "cell": {"a": 7.741, "b": 5.605, "c": 7.642, "beta": 101.04}, "sites": [["La", "4e", 0.1599, 0.2244, 0.4019], ["Ir", "4e", 0.3396, 0.731, 0.2044], ["O", "4e", 0.1194, 0.528, 0.1744], ["O", "4e", 0.1801, 0.5011, 0.6308], ["O", "4e", 0.3368, 0.6469, 0.951], ["O", "4e", 0.4489, 0.077, 0.7979]]}}, "values": {"formation_energy_eV_per_atom": -2.056, "energy_above_hull_meV_per_atom": 37, "cohesive_energy_eV_per_atom": 5.79, "band_gap_eV": 0.0, "states_at_fermi_level_per_eV_per_atom": 0.25, "unenhanced_sommerfeld_coefficient_mJ_per_K2_per_mol_of_atoms": 0.6, "density_g_per_cm3": 8.24, "volume_Å3_per_atom": 13.27, "magnetic_order": "antiferromagnetic", "kind_of_order_is_decided_in_this_method": false, "net_moment_μB_per_formula_unit": 0.0, "formation_energy_with_spin_orbit_eV_per_atom": -2.078, "band_gap_with_spin_orbit_eV": 0.0, "states_at_fermi_level_with_spin_orbit_per_eV_per_atom": 0.33, "dimensions_of_bonding": 3, "is_polar": false, "nearest_neighbours_Å": {"Ir–O": 1.92, "La–O": 2.33}, "neighbours": {"La": "8 O at 2.33 to 2.96 Å [1 more O at 3.36 Å]", "Ir": "6 O at 1.92 to 2.00 Å [IrO₆ octahedron, angles 81 to 99°]", "O1": "1 Ir at 1.98 Å and 3 La (1 at 2.39, 1 at 2.42 and 1 at 2.58 Å)", "O2": "1 Ir at 1.92 Å and 3 La (1 at 2.33, 1 at 2.47 and 1 at 2.96 Å)", "O3": "2 Ir at 1.97 and 2.00 Å (149° apart) and 1 La at 2.47 Å", "O4": "2 Ir at 1.95 and 1.97 Å (144° apart) and 1 La at 2.75 Å"}, "shortest_distances_of_other_pairs_Å": {"La–Ir": 3.48, "Ir–Ir": 3.73, "La–La": 3.84}, "lowest_mixture_of_other_formulas": [{"formula": "La2IrO6", "space_group": "P2_1/c", "share_of_atoms": 0.75, "formation_energy_eV_per_atom": -2.475, "structure_is_from": "Alexandria"}, {"formula": "IrO2", "space_group": "P4_2/mnm", "share_of_atoms": 0.25, "formation_energy_eV_per_atom": -0.949, "structure_is_from": "the Materials Project"}], "energy_above_that_mixture_meV_per_atom": 37}, "notes_on_the_results": {"notes": ["The relaxed crystal is itself among the listed phases, one from Alexandria.", "The magnetic order is undecided, since the lowest states are too close to rank with confidence.", "By the formula's charges, its Ir has four 5d electrons, and in an octahedron spin–orbit coupling usually leaves such an ion with no moment (J = 0). So the real crystal may well have no moments on Ir, and no order of them. In our tests K₂OsBr₆ and Ba₂YIrO₆ kept their moments even with the coupling, though both are really non-magnetic (Warzanowski et al., doi:10.1103/PhysRevB.108.125120, 2023; and Hammerath et al., arXiv:1707.06027, 2017).", "The run with the coupling was started afresh, and also from larger moments. The starts ended within 0.1 meV per atom of each other, and the first is given. The spins' common axis was held where it started, and another may be lower in energy.", "With spin–orbit coupling, Ir's spin density can point many ways within each atom, and r²SCAN has no unique form for that. The run with it takes the locally collinear form, which follows the spin's direction at each point. The gap and Ir's spin can depend strongly on that choice, and on the code. The projected form, which is our DFT code's default and takes only the spin along one axis, tends to give narrower gaps, and the multicollinear form wider ones. None is known to be the most accurate. We haven't tested this form's energies or densities of states against another code."]}, "run_times": {"relaxation_and_ground_state": ["The learned potential PET-MAD, first guess at the structure, which DFT may not use (24 atoms): 13 s on 4 vCPUs (AMD EPYC).", "Our DFT code, r²SCAN single point (24 atoms, 32 k-points, spin-polarised): 21 s on 4 vCPUs (AMD EPYC).", "Our DFT code, r²SCAN single point, 22 runs: from 8 s (24 atoms, 90 k-points, light settings) to 69 s (24 atoms, 336 k-points, spin-polarised) on 16 vCPUs (AMD EPYC), summing to 9.5 min.", "Our DFT code, r²SCAN relaxation, 2 runs (24 atoms, 120 k-points, spin-polarised): 42 s (6 steps) and 44 s (7 steps) on 16 vCPUs (AMD EPYC).", "Our DFT code, r²SCAN single point with band energies (48 atoms, 168 k-points, bands at 134 k-points, spin-polarised): 3.8 min on 16 vCPUs (AMD EPYC).", "Our DFT code, r²SCAN single point (48 atoms, 32 k-points, with the density of states on a finer mesh, spin-polarised): 5.7 min on 16 vCPUs (Intel Xeon).", "Our DFT code, r²SCAN+SOC single point, 2 runs (48 atoms, 32 k-points, with the density of states on a finer mesh): 23 to 24 min each on 16 vCPUs (Intel Xeon).", "Together these used 18 vCPU-hours."]}}